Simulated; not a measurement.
{"formula": "Ca4CrCo2C5", "space_group": "C2/m", "property": "plasma frequency and Fermi velocity", "method": {"name": "r²SCAN", "program": "The DFT code and BoltzTraP2 26.3.1", "known_error": "In our tests on 28 metals, its plasma frequencies missed the measured ones by 13% in the median and were mostly too high, most of all in the magnets Fe and FeSn, at 1.7 and 2.6 times the measured."}, "notes": ["BoltzTraP2 interpolated the bands from 3562 irreducible k-points. The sums over the Fermi surface are at 300 K, without spin–orbit coupling. The plasma frequency is Drude's, unscreened. All electrons are taken to have one mean free path λ, which isn't calculated. Correlations that make electrons heavier are left out.", "These are the figures of the magnetic order that is given, and can change much with that order.", "The remaining notes are on the crystal's structure and ground state.", "r²SCAN puts the magnetic metals Cr, Fe and Co too low in energy beside many of their compounds, so one that has been made can seem unstable, most of all where that element is among its competing phases.", "r²SCAN can give a metal moments that are too large, or that the real one lacks, and can choose the wrong order."], "caution": "The crystal's structure or ground state is in some doubt; see the notes after the results.", "structure": {"cell": {"a": 11.077, "b": 3.885, "c": 9.767, "beta": 112.49}, "sites": [["Ca", "4i", 0.1017, 0, 0.3984], ["Ca", "4i", 0.2482, 0, 0.8322], ["Cr", "2a", 0, 0, 0], ["Co", "4i", 0.4592, 0, 0.1619], ["C", "2b", 0, 0.5, 0], ["C", "4i", 0.3271, 0, 0.3884], ["C", "4i", 0.3979, 0, 0.3087]], "relaxed_in": "r²SCAN", "starting_structure": "a calculated one, made by putting other elements into a structure from the Materials Project or the Crystallography Open Database and relaxing it with the learned potential PET-OMat"}, "values": {"plasma_frequency_eV": 1.75, "rms_fermi_velocity_1e5_m_per_s": 2.37, "resistivity_times_mean_free_path_1e-16_ohm_m2": 41.5, "lowest_plasma_frequency_eV": 0.7, "highest_plasma_frequency_eV": 2.7, "resistivity_times_mean_free_path_along_best_axis_1e-16_ohm_m2": 18.0, "resistivity_times_mean_free_path_along_worst_axis_1e-16_ohm_m2": 207}, "ground_state": {"method": "r²SCAN", "program": "dft", "energy_above_hull_meV_per_atom": 108, "magnetic_order": "antiferromagnetic", "kind_of_order_is_decided_in_this_method": false}, "notes_on_the_results": {"notes": ["The plasma frequency is 2.70 eV along b, 1.20 at 18° from a and 0.70 at 18° from the normal to the ab plane, with a root mean square of 1.75. On their own k-mesh, these sums have 0.34 states per eV and atom at the Fermi level.", "The resistivity times λ is 18.0 × 10⁻¹⁶ Ω m² along b, 85.1 at 19° from a and 207 at 19° from the normal to the ab plane, with a harmonic mean of 41.5.", "The remaining notes are on the crystal's structure and ground state.", "The magnetic order is undecided, since the lowest states are too close to rank with confidence."]}, "run_times": {"this_property": ["r²SCAN single point with band energies, 17 runs (24 atoms, 300 k-points, spin-polarised): from 65 s (bands at 60 k-points) to 3.3 min (bands at 509 k-points) on 16 vCPUs, summing to 39 min.", "BoltzTraP2, band interpolation and Boltzmann transport, 4 runs (24 atoms, 16 bands): from 4 s (60 irreducible k-points) to 5 s (1,130 irreducible k-points) on 4 vCPUs (AMD EPYC), summing to 17 s.", "BoltzTraP2, band interpolation and Boltzmann transport (24 atoms, 16 bands, 3,562 irreducible k-points): 28 s on 32 vCPUs (AMD EPYC).", "Together these used 11 vCPU-hours."]}}